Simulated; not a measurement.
{"formula": "MoO2F2", "space_group": "Cmcm", "property": "Seebeck coefficient against doping and temperature", "of": {"carriers": "holes"}, "method": {"name": "Boltzmann equation at a constant relaxation time, on HSE06's bands with spin–orbit coupling, as our own script fitted them to its levels and r²SCAN's", "program": "The DFT code and BoltzTraP2 26.3.1", "known_error": "In our only tests with gaps over 1 eV in r²SCAN, on three oxides and TiCoSb, whose gaps reach 2.2 eV, it fell short of all 14 measured coefficients, typically by a third. Our checks add no k-points between the lines that a note describes, so a value can occasionally be off by several times what they show, above all where many bands cross near an edge, as in a supercell."}, "notes": ["Each mass is that of one parabolic band with as many holes and the same conductivity or Seebeck coefficient.", "While one sign of carrier conducts, the coefficient depends on how the relaxation time changes with energy, and not on its length. The second set of values has scattering in proportion to the density of states, which in doped crystals missed measurements by more, nearly always falling short, and sometimes had the wrong sign.", "The highest power factor is sought among the dopings of 10¹⁷ to 10²¹ per cm³ that give the coefficient the carriers' own sign, and leave the Fermi level within 0.5 eV of the gap.", "Doping only moves the Fermi level in the static crystal's bands, which is crude at 10²¹ per cm³. Phonon drag and polarons are left out, and whether the crystal can be so doped or so heated isn't calculated.", "The remaining notes are on the crystal's structure and ground state.", "In a wide-gap oxide of Ti, V, Nb, Ta, Mo or W, the gap in r²SCAN+rVV10 is typically 0 to 15% below the measured edge of absorption, by our tests."], "caution": "Some of these results are doubtful; see the notes after them.", "values": {"net_doping_per_cm3": [1e+18, 1e+19, 1e+20, 1e+21], "seebeck_coefficient_microvolt_per_K": {"300 K": [661, 463, 264, 78], "600 K": [721, 522, 324, 129], "900 K": [755, 557, 358, 162]}, "seebeck_coefficient_with_scattering_by_density_of_states_microvolt_per_K": {"300 K": [660, 461, 263, 76], "600 K": [717, 519, 320, 124], "900 K": [749, 551, 352, 155]}, "seebeck_coefficient_by_axis_microvolt_per_K": {"a": {"300 K": [661, 463, 264, 78], "600 K": [720, 522, 324, 128], "900 K": [755, 556, 358, 161]}, "b": {"300 K": [661, 463, 265, 78], "600 K": [721, 523, 324, 129], "900 K": [756, 558, 359, 162]}, "c": {"300 K": [null, null, null, null], "600 K": [null, null, null, null], "900 K": [null, null, null, null]}}, "conductivity_over_relaxation_time_1e18_per_ohm_m_s": {"300 K": [0.017, 0.17, 1.7, 17], "600 K": [0.017, 0.17, 1.7, 16], "900 K": [0.016, 0.16, 1.6, 16]}, "conductivity_over_relaxation_time_by_axis_1e18_per_ohm_m_s": {"a": {"300 K": [0.028, 0.28, 2.8, 27], "600 K": [0.027, 0.27, 2.7, 27], "900 K": [0.027, 0.27, 2.7, 26]}, "b": {"300 K": [0.023, 0.23, 2.3, 22], "600 K": [0.022, 0.22, 2.2, 22], "900 K": [0.022, 0.22, 2.2, 21]}, "c": {"300 K": [null, null, null, null], "600 K": [null, null, null, null], "900 K": [null, null, null, null]}}, "fermi_level_below_the_valence_band_top_eV": {"300 K": [-0.15, -0.09, -0.02, 0.09], "600 K": [-0.33, -0.21, -0.09, 0.08], "900 K": [-0.53, -0.35, -0.17, 0.05]}, "conductivity_mass_in_electron_masses": {"300 K": [1.7, 1.7, 1.7, 1.7], "600 K": [1.7, 1.7, 1.7, 1.7], "900 K": [1.7, 1.7, 1.7, 1.8]}, "seebeck_mass_in_electron_masses": {"300 K": [3.7, 3.7, 3.5, 2.7], "600 K": [2.9, 2.9, 2.9, 2.5], "900 K": [2.5, 2.5, 2.5, 2.3]}, "highest_power_factor_over_relaxation_time_1e10_W_per_m_K2_s": {"300 K": 15, "600 K": 29, "900 K": 42}, "doping_at_that_power_factor_per_cm3": {"300 K": 3e+20, "600 K": 6e+20, "900 K": 9e+20}, "seebeck_coefficient_at_that_power_factor_microvolt_per_K": {"300 K": 170, "600 K": 170, "900 K": 171}, "gap_of_these_bands_eV": 4.29}, "structure": {"cell": {"a": 5.517, "b": 5.593, "c": 8.182}, "sites": [["Mo", "4c", 0, 0.1663, 0.25], ["O", "8g", 0.2439, 0.9768, 0.25], ["F", "8f", 0, 0.2543, 0.0318]], "relaxed_in": "r²SCAN+rVV10", "starting_structure": "a calculated one from the Alexandria database"}, "ground_state": {"method": "r²SCAN+rVV10", "program": "dft", "energy_above_hull_meV_per_atom": 0, "magnetic_order": "none"}, "notes_on_the_results": {"notes": ["The bands are r²SCAN's, corrected by a fit to HSE06's own levels at 48 k-points. Near the edges the fit misses a point that is left out of it by about 2 meV, on average.", "The bands have a gap of 4.29 eV, against a gap of 3.30 eV in r²SCAN with spin–orbit coupling.", "Within 0.3 eV of their top, the valence bands have maxima at the zone-boundary point k = (0, 1, 0) (one valley) and at the zone-boundary point k = (0, 1, 0.5) (one valley). Here k is in the reciprocal axes of the conventional cell. Valleys with a barrier of under 15 meV between them count as one. Where two bands cross, the interpolation can make the crossing look like a valley.", "The sums count the calculated bands' states within 1.2 eV of the band edges, with BoltzTraP2's limit on the Fermi function's argument (fd._FD_XMAX) set to 60. For the second set, our script finds the mean squared velocity at each energy in bins of 0.005 meV, on up to eight randomly shifted k-meshes.", "BoltzTraP2 interpolated the bands from 498 k-points that symmetry leaves distinct, and misses further points near the edges by about 1 meV. The crystal's lattice planes lie up to 8.2 Å apart, so each k-point near a band edge was put on a line of 12 across the zone, at right angles to those planes. As a check, the sums were repeated with lines of half as many, and with a Fourier series that is smoother from one line to the next, each time with other random shifts. That changes the given tables of Seebeck coefficients and conductivities by 4% or less, with a coefficient's size taken as at least 86 μV/K and at most 500. Any that it changes by over 5%, or doesn't give, is null, as is an axis's coefficient wherever its conductivity is. So is any mass or power factor that rests on one, or itself changes by over 10%, or whose best doping isn't settled. The values along an axis are null wherever it conducts under 2% as well as the best, since the fit's errors of a few meV can exceed the bands' own dispersion along it.", "The values without an axis are for grains of all orientations side by side. It can conduct under 5% as well along c as it does at best, so the coefficient there is of little use."]}, "run_times": {"this_property": ["r²SCAN single point, 2 runs (10 atoms): 5 s (64 k-points) and 9 s (300 k-points) on 4 vCPUs (AMD EPYC).", "r²SCAN single point with band energies, 3 runs (10 atoms, 64 k-points): from 5 s (bands at 10 k-points) to 9 s (bands at 103 k-points) on 4 vCPUs (AMD EPYC), summing to 21 s.", "r²SCAN+SOC single point with band energies, 4 runs (10 atoms, 64 k-points): from 7 s (bands at 18 k-points) to 24 s (bands at 141 k-points) on 16 vCPUs (Intel Xeon), summing to 66 s.", "r²SCAN+SOC single point with band energies (10 atoms, 64 k-points, bands at 8 k-points): 15 s on 4 vCPUs (Intel Xeon).", "Gaussian-process model of a hybrid's correction to the bands, 3 runs: 1 to 2 s each on 4 vCPUs (AMD EPYC), summing to 5 s.", "HSE06+SOC single point with band energies, 2 runs (10 atoms, 75 k-points, light settings): 50 s (bands at 12 k-points) and 90 s (bands at 18 k-points) on 16 vCPUs (Intel Xeon).", "r²SCAN+SOC single point with band energies, 2 runs (10 atoms, 64 k-points): 20 s (bands at 128 k-points) and 27 s (bands at 127 k-points) on 16 vCPUs (Intel Xeon).", "BoltzTraP2, band interpolation and Boltzmann transport, 3 runs (10 atoms, 12 bands): from 22 s (498 irreducible k-points) to 24 s (303 irreducible k-points) on 4 vCPUs (AMD EPYC), summing to 70 s.", "BoltzTraP2, band interpolation and search for valleys (10 atoms, 12 bands, 249 irreducible k-points): 3 s on 4 vCPUs (AMD EPYC).", "Together these used 76 vCPU-minutes."]}}